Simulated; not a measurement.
{"formula": "YV0.5P0.5O4", "space_group": "I4_1/amd", "property": "random alloy", "of": {"alloy": "YV1-xPxO4", "x": 0.5}, "method": {"name": "r²SCAN on a special quasirandom cell of 96 atoms, at 0 K and without the entropy of mixing; the gap is HSE06's without spin–orbit coupling, self-consistent on one k-point, plus what a dense mesh adds in the end members, and with degenerate band edges averaged", "program": "The DFT code, and icet 4.0 for the arrangement", "known_error": "In our tests on 35 oxides of early transition metals to which it gave over 4 eV, HSE06's gap was always wider than the measured one, mostly an edge of absorption, by 1.0 eV on average; in 15 alloys, mostly of tetrahedral semiconductors, its bowing was 0.2 eV off on average."}, "notes": ["A point with no name holds a band edge of an end member, and in the alloy may lie on a valley's slope.", "In our tests two codes' mixing energies differed by up to 1.3 meV per atom, which here would be 0.03 eV in the interaction parameter.", "The distances are means over each shared site's 4 nearest atoms.", "Coordinates of k are in the reciprocal axes of the conventional cell."], "caution": "Some of these results are doubtful; see the notes after them.", "values": {"band_gap_eV": 4.75, "band_gap_with_spin_orbit_eV": 4.75, "gap_type": null, "valence_top_at": "Γ", "conduction_bottom_at": "Γ", "gaps_to_the_conduction_edge_at_other_points_eV": {"near k = (0, 0, 0.19)": 4.82, "near k = (0.36, 0.36, 0)": 5.18}, "bowing_at_this_x_eV": 6.05, "end_members_gaps_in_this_structure_eV": {"YVO4": 4.49, "YPO4": 7.83}, "mixing_energy_meV_per_atom": 3.9, "interaction_parameter_eV_per_shared_site": 0.094, "formation_energy_eV_per_atom": -3.293, "density_g_per_cm3": 4.24, "volume_Å3_per_atom": 12.64, "volume_above_vegards_law_percent": 0.1, "mean_nearest_neighbour_distances_Å": {"V–O": 1.7, "P–O": 1.55}}, "structure": {"origin_choice": 2, "cell": {"a": 7.018, "c": 6.158}, "sites": [["Y", "4a", 0, 0.75, 0.125], [{"V": 0.5, "P": 0.5}, "4b", 0, 0.25, 0.375], ["O", "16h", 0, 0.0708, 0.2083]], "relaxed_in": "r²SCAN", "starting_structure": "one between the relaxed YVO4 and YPO4, both begun in the structure of YVO4, which is a measured one from the Crystallography Open Database"}, "ground_state": {"method": "r²SCAN", "program": "dft", "energy_above_hull_meV_per_atom": 4}, "notes_on_the_results": {"notes": ["The direct and indirect gaps are too close to tell which is the smaller.", "The bowing is of the gap at Γ, which is 4.49 eV in YVO4 and 8.03 in YPO4.", "The structure is the supercell's average, in YVO4's symmetry, and the atoms lie up to 0.14 Å from its sites. A learned potential took the relaxation's first steps, and DFT finished it.", "The formation energy is relative to hcp Y (ferromagnetic in r²SCAN, unlike the real metal; the moments lower that metal by about 40 meV per Y atom), black P (measured enthalpies usually start from red P or else from white P, which lies higher), bcc V and O₂ molecules."]}, "run_times": {"this_property": ["r²SCAN single point, 3 runs (12 atoms): from 4 s (4×4×4 k-mesh, spin-polarised) to 7 s (4×4×4 k-mesh) on 4 vCPUs, summing to 17 s.", "r²SCAN relaxation (12 atoms, 4×4×4 k-mesh, 6 steps): 7 s on 4 vCPUs (Intel Xeon 6975P-C).", "r²SCAN single point with band energies, 3 runs (12 atoms, 4×4×4 k-mesh): from 3 s (bands at 9 k-points) to 11 s (bands at 10 k-points) on 4 vCPUs, summing to 21 s.", "The learned potential PET-MAD, first guess at the structure, which DFT may not use (12 atoms): 12 s on 4 vCPUs (AMD EPYC).", "r²SCAN single point, 3 runs (12 atoms): from 4 s (4×4×4 k-mesh) to 10 s (256 k-points) on 4 vCPUs (Intel Xeon), summing to 23 s.", "r²SCAN relaxation (12 atoms, 4×4×4 k-mesh, 5 steps): 11 s on 4 vCPUs (Intel Xeon).", "r²SCAN relaxation (96 atoms, 2×2×2 k-mesh, 4 steps): 56 s on 16 vCPUs (Intel Xeon).", "r²SCAN single point with band energies, 5 runs (12 atoms): from 3 s (2×2×2 k-mesh, bands at 4 k-points) to 12 s (4×4×4 k-mesh, bands at 61 k-points) on 4 vCPUs (Intel Xeon), summing to 37 s.", "r²SCAN single point with band energies (96 atoms, 1 k-point, bands at 9 k-points): 72 s on 16 vCPUs (Intel Xeon).", "The learned potential PET-MAD, relaxations of the shaken end members, with the choice of their supercell (96 atoms): 61 s on 4 vCPUs (AMD EPYC).", "HSE06 single point with band energies, 4 runs (12 atoms, bands at 4 k-points): from 9 s (32 k-points) to 19 s (2×2×2 k-mesh) on 16 vCPUs (Intel Xeon), summing to 59 s.", "icet and the learned potential PET-MAD, search for a special quasirandom structure, and its relaxation to start DFT from (96 atoms): 52 s on 4 vCPUs (AMD EPYC).", "r²SCAN+SOC single point with band energies, 2 runs (12 atoms, 2×2×2 k-mesh, bands at 4 k-points): 6 to 10 s each on 4 vCPUs (Intel Xeon).", "HSE06 single point with unfolded bands (96 atoms, 1 k-point, bands at 4 k-points): 22 min on 16 vCPUs (Intel Xeon).", "Together these used 7.0 vCPU-hours.", "Its runs, timed or not, include those on its pure end members."]}}